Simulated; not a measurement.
{"formula": "Cs2BeTe2", "space_group": "Ibam", "property": "orbital make-up of the electronic states", "method": {"name": "r²SCAN+rVV10, with Löwdin's projections of the states", "program": "our DFT code", "known_error": "In our tests on 61 crystals, our DFT code and VASP agreed within 0.05 eV on a centre and 1 point on a share nine times in ten, but another choice of orbitals often changes a share by 10 to 60% of itself, and typically moves a centre by 0.1 eV, or by 0.3 for an early metal's d and 0.7 for a metal's p."}, "notes": ["Our DFT code projects the states on free atoms' orbitals, made orthogonal by Löwdin's method, and our own script averages over energy, so counts and shares are approximate.", "A shell's centre is the mean energy of the middle 80% of its filled states, over all its element's atoms, and its marks are the means around their 10% and 90% points. Its count includes its share of the bonds, so a formally empty shell has one too.", "Energies are from the valence-band top, and states are counted down to −17 eV. A shell may have gaps between its marks, so its centre is a mean and needn't be a level. Weight in a distant band can pull a mark far out, and the centre too.", "The shares of the highest filled and the lowest empty state are means over any states that are degenerate with them. Those within 0.3 eV can differ, since a flatter band nearby can outweigh that state.", "The empty d shell of Cs isn't projected on, so the other atoms' shares take in part of that weight.", "These states are calculated without spin–orbit coupling, which would split Cs 5p and Te 5p.", "The remaining notes are on the crystal's structure and ground state.", "The gap in r²SCAN+rVV10 is typically 20 to 30% too narrow, by our tests."], "caution": "Some of these results are doubtful; see the notes after them.", "values": {"filled_shells": {"Cs 5p": {"electrons_per_atom": 6.0, "centre_eV": -8.64, "lower_mark_eV": -9.0, "upper_mark_eV": -8.4}, "Te 5s": {"electrons_per_atom": 1.7, "centre_eV": -9.96, "lower_mark_eV": -10.8, "upper_mark_eV": -7.2}, "Te 5p": {"electrons_per_atom": 4.8, "centre_eV": -1.34, "lower_mark_eV": -3.3, "upper_mark_eV": -0.3}}, "shares_within_0.3_eV_of_the_valence_band_top_percent": {"Te 5p": 94, "the rest": 5}, "shares_within_0.3_eV_of_the_conduction_band_bottom_percent": {"Te 5p": 6, "Te 5s": 1, "the rest": 93}, "shares_of_the_highest_filled_state_percent": {"Te 5p": 97, "the rest": 3}, "shares_of_the_lowest_empty_state_percent": {"Te 5p": 2, "the rest": 98}}, "structure": {"cell": {"a": 7.704, "b": 14.941, "c": 6.798}, "sites": [["Cs", "8j", 0.169, 0.3541, 0], ["Be", "4a", 0, 0, 0.25], ["Te", "8j", 0.1644, 0.0919, 0]], "relaxed_in": "r²SCAN+rVV10", "starting_structure": "a calculated one, made by putting other elements into a structure from the Materials Project or the Crystallography Open Database and relaxing it with the learned potential PET-OMat"}, "ground_state": {"method": "r²SCAN+rVV10", "program": "our DFT code", "energy_above_hull_meV_per_atom": 0, "magnetic_order": "none"}, "notes_on_the_results": {"notes": ["The highest energy at which Cs 5p holds most of the states is −8.23 eV, and the next band begins 4.50 eV above that.", "The rest of the states lies in shells that aren't named, such as most elements' outer s, or in no orbital, as between the atoms. At the conduction-band bottom it is so large that the named shells are a poor description. Most metals' empty p shells aren't projected on, so their neighbours' counts and shares take in part of that weight.", "The remaining notes are on the crystal's structure and ground state.", "An estimate puts this formula's other structure higher. It rests on a stored DFT result in our DFT code's r²SCAN, shifted by a fit to the scale of our DFT code's r²SCAN+rVV10. Only the shift depends on a structure that a learned potential relaxed."]}, "run_times": {"this_property": ["Our DFT code, r²SCAN+rVV10 single point with density of states (10 atoms, 4×4×4 k-mesh, 9×9×9 k-mesh for the density of states): 28 s on 16 vCPUs (AMD EPYC)."]}}